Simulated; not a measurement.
{"series": "Core levels after a step on bare Rh(111): AlL₃ dissociates at its bond to L", "what_changes": "the ligand L", "about": "These values are gathered from the members' own records, and the series may have further members that aren't given here. A pair of members is compared in the methods that have both. The methods disagree on it if two put it in opposite orders, each by more than any stated margin, and it's otherwise too close to tell if one is within that margin. Signs are counted likewise. A percentage is null where the mean size is within the margin. Agreement between methods doesn't show that they're right.", "quantities": [{"quantity": "Al 2p3/2 binding energy from the Fermi level, in eV", "methods_and_checks": ["Plane-wave PAW DFT in VASP 6.6.1, as the difference of total energies with and without a core hole, corrected on a surface for the hole's periodic images. Each functional takes the same structure, which r²SCAN+rVV10 in our DFT code relaxed, mostly from a learned potential's proposal. Each element's binding energies are tied to one measured line, so the functionals' agreement on their size shows little, and it's their changes between members that test them. The runs have a frozen core, and on our test molecules r²SCAN's 2p shifts of Al, Si, P and S were on average 6 to 7% larger than all-electron PySCF's, by up to 0.6 eV, and some metals' were off by as large a share or more. A small shift whose initial- and final-state parts nearly cancel can be off by a larger one. A member with unlike atoms of an element gives the sort that its note names. Unless the quantity names an element, that atom can be of another element from one member to the next, as the one that binds comes first. Outside metals each face has its own zero, its vacuum level, so a change of binding energy between faces includes that of their potentials, and spectra wouldn't show it as it stands. Members can differ in their site and coverage, and their own records have the known errors."], "members": [{"member": "Cl (monomer)", "note": "2p3/2 of Al in AlCl2, bonded to 2 Cl, and to 3 Rh of the surface; its sort is unchecked against measurements", "r²SCAN": 73.02, "RPBE": 73.02, "PBEsol": 72.98}, {"member": "Me (monomer)", "note": "2p3/2 of Al in C2H6Al, bonded to 2 C, and to 3 Rh of the surface; its sort is unchecked against measurements", "r²SCAN": 72.55, "RPBE": 72.6, "PBEsol": 72.54}], "agreement": {"margin": 0.1, "all methods": {"on_each_member's_sign": {"agree": 2, "disagree": 0}, "on_each_pair's_order": {"agree": 1, "disagree": 0}}, "RPBE against r²SCAN": {"on_each_member's_sign": {"agree": 2, "disagree": 0}, "on_each_pair's_order": {"agree": 1, "disagree": 0}, "mean_difference": 0.025, "mean_absolute_difference_as_percent_of_the_mean_size": 0.0, "mean_absolute_difference_in_changes_between_members_as_percent_of_their_mean_size": 10.6}, "PBEsol against r²SCAN": {"on_each_member's_sign": {"agree": 2, "disagree": 0}, "on_each_pair's_order": {"agree": 1, "disagree": 0}, "mean_difference": -0.025, "mean_absolute_difference_as_percent_of_the_mean_size": 0.0, "mean_absolute_difference_in_changes_between_members_as_percent_of_their_mean_size": 6.4}}}, {"quantity": "shift from the substrate's own line, of a surface atom that the species has changed, in eV", "methods_and_checks": ["Plane-wave PAW DFT in VASP 6.6.1, as the difference of total energies with and without a core hole, corrected on a surface for the hole's periodic images. Each functional takes the same structure, which r²SCAN+rVV10 in our DFT code relaxed, mostly from a learned potential's proposal. Each element's binding energies are tied to one measured line, so the functionals' agreement on their size shows little, and it's their changes between members that test them. The runs have a frozen core, and on our test molecules r²SCAN's 2p shifts of Al, Si, P and S were on average 6 to 7% larger than all-electron PySCF's, by up to 0.6 eV, and some metals' were off by as large a share or more. A small shift whose initial- and final-state parts nearly cancel can be off by a larger one. A member with unlike atoms of an element gives the sort that its note names. Unless the quantity names an element, that atom can be of another element from one member to the next, as the one that binds comes first. Outside metals each face has its own zero, its vacuum level, so a change of binding energy between faces includes that of their potentials, and spectra wouldn't show it as it stands. Members can differ in their site and coverage, and their own records have the known errors."], "members": [{"member": "Cl (monomer)", "note": "3d5/2 of surface Rh bonded to 9 Rh, and to Cl of the species; its sort is unchecked against measurements", "r²SCAN": -0.32, "RPBE": -0.33, "PBEsol": -0.32}, {"member": "Me (monomer)", "note": "3d5/2 of surface Rh bonded to 9 Rh, and to C and Al of the species; its sort is unchecked against measurements", "r²SCAN": -0.04, "RPBE": -0.08, "PBEsol": -0.12}], "agreement": {"margin": 0.1, "all methods": {"on_each_member's_sign": {"agree": 1, "disagree": 0, "too_close_to_tell": 1}, "on_each_pair's_order": {"agree": 1, "disagree": 0}}, "RPBE against r²SCAN": {"on_each_member's_sign": {"agree": 1, "disagree": 0, "too_close_to_tell": 1}, "on_each_pair's_order": {"agree": 1, "disagree": 0}, "mean_difference": -0.025, "mean_absolute_difference_as_percent_of_the_mean_size": 13.9, "mean_absolute_difference_in_changes_between_members_as_percent_of_their_mean_size": 10.7}, "PBEsol against r²SCAN": {"on_each_member's_sign": {"agree": 1, "disagree": 0, "too_close_to_tell": 1}, "on_each_pair's_order": {"agree": 1, "disagree": 0}, "mean_difference": -0.04, "mean_absolute_difference_as_percent_of_the_mean_size": 22.2, "mean_absolute_difference_in_changes_between_members_as_percent_of_their_mean_size": 28.6}}}]}